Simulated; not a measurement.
{"what": "The least recoil energy that knocks S off a surface, as in sputtering and in the ion step of plasma atomic layer etching", "surface": "a monolayer of MoS₂", "kick": "It's given to the S atom, 50° from the outward normal, towards one azimuth that was drawn at random from those with no atom straight ahead.", "series": "Other records change the material, its ending, the modifier, its coverage, the kicked atoms or the angle.", "method": "Born–Oppenheimer molecular dynamics in plane-wave PAW DFT, with r²SCAN in VASP, a cutoff of 400 eV and no dipole correction. It has Γ alone, Gaussian smearing of 0.08 eV, whose free energy it follows, and the PAW files Mo and S.", "search": "The kicked atoms are given one common velocity, and the rest start still, at 0 K. Velocity Verlet moves them on VASP's forces, with no thermostat and a time step that keeps each move under about 0.1 Å. As bonds stretch, the electrons are solved again from spin-polarised starts, and a lower state is taken. A trial near the threshold then goes back to about where that state became the lower. The energy that it still gains is added to the outward motion of the kicked atoms and their ligands. A trial ends once the leading atom has turned back, or has come clear, with whatever it carries, by 2.5 Å more than the covalent radii's sum and at least 4 Å, or by 0.8 Å less once it's over the whole slab and pulled by under 0.2 eV/Å. One that does neither in 1.6 ps or 700 steps, or that nears the slab's next image, counts as not leaving. One that is clear counts as leaving if it has energy to spare. That is its kinetic energy along the normal, less the binding that remains and the numerical drift of the total energy, of which a hot molecule, or one with atoms that weren't kicked, is charged only its rise's share. The binding comes from the slab and the fragment calculated apart, each neutral and as it stands. Kicks are tried until one that takes it off and one that doesn't lie within 6%. That assumes that a stronger kick never does less, which can fail where the atom runs into others or can take them with it. Where that seemed likely, a weaker kick was tried too.", "limits": "This is one site and one direction, and counts only the first flight. What leaves is taken to be neutral, and the electrons stay in their lowest state that was found. Their total spin is free to change, which a real flight may be too quick for, and would then cost more. There are no vibrations, which would spread the threshold, and no spin–orbit coupling, which would lower it for a heavy open-shell atom. It isn't the ion energy at which sputtering begins, since an ion passes on only part of its energy, and that has to be turned outwards.", "check_against_measurements": "Three thresholds in r²SCAN were checked against electron-beam damage. A threshold's largest part is the energy to free an atom, which was checked by 24 elements' cohesive energies, without zero-point or spin–orbit terms. In r²SCAN those are a mean of 0.36 eV (6%) off, and the differences between elements 0.51 eV (25%), of which 94% have the right sign. Those differences miss the mark of 20% that was set beforehand. The three thresholds meet theirs, which counts as a pass for a compound's bare sheet, though only one of them is such a sheet.", "slab": "Mo₁₆S₃₂, over 140 Å². The sheet has the bulk crystal's lattice, and hangs free. Its lattice is r²SCAN+rVV10's, from our DFT code. Its free atoms were relaxed in r²SCAN in VASP, to a largest force of 0.02 eV/Å.", "threshold_in_r²SCAN": {"eV": 11.3, "between_eV": [10.98, 11.58], "found": "as the middle of those two kicks, to within 2.7%", "the_S_leaves_just_above_it_as": "S", "ratio_to_the_frozen_removal_energy": 1.87, "note": "After a kick of 10.98 eV, S turns back, with any bonds to the slab stretched far or broken. It then still has 3.3 eV of sideways motion, and wasn't followed further, so it might bounce off, and a kick under this threshold remove it in the end."}, "the_kicked_atoms": {"about": "In r²SCAN, before the kick. Bonds are judged by distance, up to 1.25 times the covalent radii's sum, but none is counted between a compound's cations, and only one for an H on a non-metal. Bader's charges scatter by about 0.1 e between like atoms.", "kicked_mass_Da": 32.1, "depth_of_the_S_under_the_highest_atom_Å": 0.0, "bonds_to_the_rest_Å": {"S–Mo": [2.4, 2.4, 2.4]}, "in_the_way": "Going straight, a kicked S would pass 2.06 Å from S 45. They're 3.17 Å apart at rest, and their covalent radii sum to 2.10.", "Bader_charges_e": {"the_kicked_S": -0.57, "mean_of_the_atoms_that_hold_it": {"Mo": 1.13}}, "the_slab's_gap_on_these_k_points_eV": 2.32}, "frozen_removal_energy": {"about": "The energy to take the kicked atoms far away with every atom frozen, theirs and the slab's, as single points on the r²SCAN structure. The slab and the free atoms are each neutral, and each the lowest that a few starting spins led to. The other methods start from r²SCAN's electronic states, and only rVV10 has long-range dispersion. Nothing relaxes, so it's more than a desorption energy.", "eV": {"r²SCAN": 6.03, "r²SCAN+rVV10": 6.25, "PBEsol": 6.65, "RPBE": 5.38, "HSE06": 6.08}, "the_methods": "agree that it costs energy", "spread_eV": 1.27, "spread_%_of_r²SCAN's": 21.0, "moments_in_r²SCAN_μB": {"free S": 2, "the slab that is left": 0.0}}, "trials_in_r²SCAN": [{"kick_eV": 10.98, "outcome": "the S turned back, while still moving fast sideways", "after_fs": 268, "steps_calculated": 154, "highest_rise_Å": 2.78, "gained_by_changes_of_spin_state_eV": 0.04, "drift_of_the_total_energy_%_of_the_kick": -0.1}, {"kick_eV": 11.58, "outcome": "S leaves", "after_fs": 163, "steps_calculated": 103, "highest_rise_Å": 3.67, "kinetic_energy_along_the_normal_eV": 0.24, "binding_that_remains_eV": 0.08, "spare_eV": 0.15, "gained_by_changes_of_spin_state_eV": 0.45, "drift_of_the_total_energy_%_of_the_kick": 0.1}, {"kick_eV": 12.22, "outcome": "S leaves", "after_fs": 144, "steps_calculated": 102, "highest_rise_Å": 3.65, "drift_of_the_total_energy_%_of_the_kick": -0.1}, {"kick_eV": 12.89, "outcome": "S leaves", "after_fs": 131, "steps_calculated": 100, "highest_rise_Å": 3.74, "kinetic_energy_along_the_normal_eV": 0.42, "binding_that_remains_eV": 0.07, "spare_eV": 0.37, "gained_by_changes_of_spin_state_eV": 0.03, "drift_of_the_total_energy_%_of_the_kick": -0.1}, {"kick_eV": 13.6, "outcome": "S leaves", "after_fs": 117, "steps_calculated": 98, "highest_rise_Å": 3.82, "kinetic_energy_along_the_normal_eV": 0.71, "binding_that_remains_eV": 0.06, "spare_eV": 0.66, "gained_by_changes_of_spin_state_eV": 0.09, "drift_of_the_total_energy_%_of_the_kick": -0.1}], "least_energy_of_a_particle_that_could_give_the_kick": {"about": "By the kinematics of one elastic head-on collision, from the r²SCAN threshold. They hold only for one direct hit from behind the atom, as by an electron that has crossed a thin foil, and aren't thresholds for a plasma's ions.", "an_ion_eV": {"He": 28.6, "Ne": 11.9, "Ar": 11.4, "Kr": 14.1, "Xe": 17.9}, "an_electron_keV": 144.0}, "tests_of_the_method": {"The frozen removal energy in r²SCAN on a shifted 2×2 mesh": {"eV": 5.94, "difference_eV": -0.09, "difference_%": -1.5}}, "structure": {"about": "In Å, with atoms counted from 0.", "cell": [[12.693, 0.0, 0.0], [-6.346, 10.992, 0.0], [0.0, 0.0, 17.1]], "symbols": ["S", "S", "S", "S", "S", "S", "S", "S", "S", "S", "S", "S", "S", "S", "S", "S", "Mo", "Mo", "Mo", "Mo", "Mo", "Mo", "Mo", "Mo", "Mo", "Mo", "Mo", "Mo", "Mo", "Mo", "Mo", "Mo", "S", "S", "S", "S", "S", "S", "S", "S", "S", "S", "S", "S", "S", "S", "S", "S"], "positions": [[1.587, 0.917, 2.0], [0.0, 3.667, 2.006], [-1.586, 6.414, 2.008], [-3.172, 9.161, 2.006], [4.762, 0.918, 2.006], [3.173, 3.667, 2.006], [1.587, 6.414, 2.007], [0.0, 9.162, 2.008], [7.933, 0.918, 2.008], [6.347, 3.666, 2.008], [4.76, 6.414, 2.008], [3.172, 9.161, 2.007], [11.105, 0.917, 2.006], [9.519, 3.666, 2.008], [7.933, 6.413, 2.008], [6.346, 9.16, 2.006], [0.001, 1.833, 3.56], [-1.587, 4.582, 3.564], [-3.173, 7.33, 3.565], [-4.759, 10.078, 3.56], [3.173, 1.833, 3.56], [1.586, 4.582, 3.564], [0.001, 7.33, 3.565], [-1.586, 10.078, 3.564], [6.346, 1.835, 3.565], [4.76, 4.582, 3.564], [3.173, 7.33, 3.565], [1.587, 10.078, 3.565], [9.52, 1.834, 3.565], [7.933, 4.582, 3.566], [6.347, 7.33, 3.565], [4.76, 10.078, 3.564], [1.587, 0.917, 5.116], [0.0, 3.664, 5.119], [-1.586, 6.413, 5.121], [-3.174, 9.163, 5.12], [4.759, 0.919, 5.119], [3.173, 3.664, 5.119], [1.586, 6.413, 5.121], [0.0, 9.162, 5.121], [7.933, 0.918, 5.121], [6.345, 3.666, 5.122], [4.76, 6.413, 5.121], [3.173, 9.162, 5.122], [11.108, 0.918, 5.119], [9.52, 3.666, 5.122], [7.933, 6.414, 5.122], [6.348, 9.163, 5.12]], "held_atoms": [], "kicked_atoms": [33], "direction_of_the_kick": [-0.761, 0.091, 0.643], "moves_of_over_0.2_Å_by_the_end_of_the_trial_at_11.58_eV": {"S 8": [0.07, 0.11, 0.18], "S 12": [-0.11, 0.1, 0.15], "Mo 28": [-0.01, 0.03, 0.23], "Mo 29": [-0.06, 0.06, 0.19], "S 33": [-7.97, -0.09, 3.67], "S 41": [-0.15, -0.04, 0.16], "S 44": [0.08, 0.09, 0.18], "S 45": [0.18, 0.04, 0.13], "S 46": [-0.06, 0.12, 0.19]}}, "run_times": ["r²SCAN relaxation in VASP (48 atoms): 223 s on 16 vCPUs (AMD EPYC).", "single point in VASP (r²SCAN), 8 runs (47 to 48 atoms): 67 to 423 s each on 16 vCPUs (AMD EPYC).", "single points of a free atom or molecule in VASP, in several spin states (r²SCAN) (1 atoms): 117 s on 16 vCPUs (AMD EPYC).", "a leg of a r²SCAN trajectory in VASP, 12 runs (48 atoms): 635 to 4,624 s each on 16 vCPUs (AMD EPYC, Intel Xeon).", "single points in VASP (r²SCAN, r²SCAN+rVV10, PBEsol, RPBE), 2 runs (47 to 48 atoms): 114 to 132 s each on 16 vCPUs (AMD EPYC).", "single points of a free atom or molecule in VASP, in several spin states (r²SCAN, r²SCAN+rVV10, PBEsol, RPBE) (1 atoms): 101 s on 16 vCPUs (AMD EPYC).", "r²SCAN single point in VASP, with Bader's charges by critic2 (48 atoms): 81 s on 16 vCPUs (AMD EPYC).", "single points in VASP (r²SCAN, HSE06), 2 runs (47 to 48 atoms): 197 to 231 s each on 16 vCPUs (AMD EPYC).", "single points of a free atom or molecule in VASP, in several spin states (r²SCAN, HSE06) (1 atoms): 87 s on 16 vCPUs (AMD EPYC)."]}